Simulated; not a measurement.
{"series": "on β-Si₃N₄(0001) with 6.0 NH₂ and 6.0 NH per nm²: InL₃ binds at N–H and loses L as HL", "what_changes": "the ligand L", "about": "These values are gathered from the members' own records, and the series may have further members that aren't given here. A pair of members is compared in the methods that have both. The methods disagree on it if two put it in opposite orders, each by more than any stated margin, and it's otherwise too close to tell if one is within that margin. Signs are counted likewise. A percentage is null where the mean size is within the margin. Agreement between methods doesn't show that they're right.", "quantities": [{"quantity": "the barrier from the lowest earlier minimum on the surface to the saddle, in eV", "methods_and_checks": ["Plane-wave PAW DFT on slabs in VASP 6.6.1, with no zero-point terms. A learned potential proposed the structures, r²SCAN+rVV10 converged them, and any other method is a single point on those. This sort of step missed our check against measurements. Against 4 measured apparent activation energies, of silanes with silica's OH and of water with Al–CH₃, with zero-point terms added, r²SCAN+rVV10 was off by 0.27 eV on average (31% of their mean size), and too low in 2. On the same structures the error was 0.26 eV (30%) in HSE06-D3(BJ), 0.28 eV (33%) in rev-vdW-DF2, 0.48 eV (56%) in RPBE. Of 5 differences over 0.3 eV between those cases, r²SCAN+rVV10 had the right sign in 3, and was off by 0.45 eV (55%) on average. One reference was measured in supercritical CO₂, and one is our slope through two measured rates. No barrier of a metal precursor, or on a nitride, was checked. As a rough test of energies, one molecule's ligand exchanges in r²SCAN+rVV10 released this share of a whole cycle's measured heat, which includes the film's condensation: 72% for Al₂O₃. These checks, and any counts of repeated searches, are from calculations in our DFT code, another code. On our DFT code's structures for 81 cases, VASP's barriers and energies differed from that code's by a mean 0.016 eV in r²SCAN+rVV10 (1.4% of their mean size), by 0.009 eV or less in HSE06-D3(BJ) and RPBE (under 1%), and by 0.031 eV in rev-vdW-DF2 (3%). In the 38 quickest of 64 cases that were repeated whole, r²SCAN+rVV10's values differed by a median 0.013 eV (1%). But three of those searches ended with another path or site, and had values up to fourfold, or 1.5 eV, apart. RPBE has no dispersion term, so can put a state that dispersion binds, as it does a large adsorbed molecule, far too high. The methods' agreement is therefore also counted without it. A value “on a cluster” is a hybrid's on the slab, corrected to the named method on a cluster that is cut from it, and so isn't independent of that hybrid's."], "members": [{"member": "Cl (monomer)", "r²SCAN+rVV10": 0.8, "HSE06-D3(BJ)": 0.82, "rev-vdW-DF2": 0.81, "RPBE": 1.29, "ωB97M-V on a cluster": 0.94}, {"member": "Et", "r²SCAN+rVV10": 1.32, "HSE06-D3(BJ)": 1.36, "rev-vdW-DF2": 1.23, "RPBE": 1.27, "ωB97M-V on a cluster": 1.51}, {"member": "NMe₂ (monomer)", "r²SCAN+rVV10": 0.5, "HSE06-D3(BJ)": 0.51, "rev-vdW-DF2": 0.45, "RPBE": 0.5, "ωB97M-V on a cluster": 0.64}, {"member": "acac", "note": "The path rises with no saddle."}], "agreement": {"margin": 0.03, "all methods but RPBE and ωB97M-V on a cluster": {"on_each_member's_sign": {"agree": 3, "disagree": 0}, "on_each_pair's_order": {"agree": 3, "disagree": 0}}, "all methods": {"on_each_member's_sign": {"agree": 3, "disagree": 0}, "on_each_pair's_order": {"agree": 2, "disagree": 0, "too_close_to_tell": 1}}, "HSE06-D3(BJ) against r²SCAN+rVV10": {"on_each_member's_sign": {"agree": 3, "disagree": 0}, "on_each_pair's_order": {"agree": 3, "disagree": 0}, "mean_difference": 0.0233, "mean_absolute_difference_as_percent_of_the_mean_size": 2.7, "mean_absolute_difference_in_changes_between_members_as_percent_of_their_mean_size": 3.7}, "rev-vdW-DF2 against r²SCAN+rVV10": {"on_each_member's_sign": {"agree": 3, "disagree": 0}, "on_each_pair's_order": {"agree": 3, "disagree": 0}, "mean_difference": -0.0433, "mean_absolute_difference_as_percent_of_the_mean_size": 5.7, "mean_absolute_difference_in_changes_between_members_as_percent_of_their_mean_size": 12.2}, "RPBE against r²SCAN+rVV10": {"on_each_member's_sign": {"agree": 3, "disagree": 0}, "on_each_pair's_order": {"agree": 2, "disagree": 0, "too_close_to_tell": 1}, "mean_difference": 0.147, "mean_absolute_difference_as_percent_of_the_mean_size": 20.6, "mean_absolute_difference_in_changes_between_members_as_percent_of_their_mean_size": 65.9}, "ωB97M-V on a cluster against r²SCAN+rVV10": {"on_each_member's_sign": {"agree": 3, "disagree": 0}, "on_each_pair's_order": {"agree": 3, "disagree": 0}, "mean_difference": 0.157, "mean_absolute_difference_as_percent_of_the_mean_size": 17.9, "mean_absolute_difference_in_changes_between_members_as_percent_of_their_mean_size": 6.1}}}, {"quantity": "the largest rise on the whole way from the reactants to the products, any desorption included, in eV", "methods_and_checks": ["Plane-wave PAW DFT on slabs in VASP 6.6.1, with no zero-point terms. A learned potential proposed the structures, r²SCAN+rVV10 converged them, and any other method is a single point on those. This sort of step missed our check against measurements. Against 4 measured apparent activation energies, of silanes with silica's OH and of water with Al–CH₃, with zero-point terms added, r²SCAN+rVV10 was off by 0.27 eV on average (31% of their mean size), and too low in 2. On the same structures the error was 0.26 eV (30%) in HSE06-D3(BJ), 0.28 eV (33%) in rev-vdW-DF2, 0.48 eV (56%) in RPBE. Of 5 differences over 0.3 eV between those cases, r²SCAN+rVV10 had the right sign in 3, and was off by 0.45 eV (55%) on average. One reference was measured in supercritical CO₂, and one is our slope through two measured rates. No barrier of a metal precursor, or on a nitride, was checked. As a rough test of energies, one molecule's ligand exchanges in r²SCAN+rVV10 released this share of a whole cycle's measured heat, which includes the film's condensation: 72% for Al₂O₃. These checks, and any counts of repeated searches, are from calculations in our DFT code, another code. On our DFT code's structures for 81 cases, VASP's barriers and energies differed from that code's by a mean 0.016 eV in r²SCAN+rVV10 (1.4% of their mean size), by 0.009 eV or less in HSE06-D3(BJ) and RPBE (under 1%), and by 0.031 eV in rev-vdW-DF2 (3%). In the 38 quickest of 64 cases that were repeated whole, r²SCAN+rVV10's values differed by a median 0.013 eV (1%). But three of those searches ended with another path or site, and had values up to fourfold, or 1.5 eV, apart. RPBE has no dispersion term, so can put a state that dispersion binds, as it does a large adsorbed molecule, far too high. The methods' agreement is therefore also counted without it. A value “on a cluster” is a hybrid's on the slab, corrected to the named method on a cluster that is cut from it, and so isn't independent of that hybrid's."], "members": [{"member": "Cl (monomer)", "r²SCAN+rVV10": 1.85, "HSE06-D3(BJ)": 1.88, "rev-vdW-DF2": 1.79, "RPBE": 1.62, "ωB97M-V on a cluster": 1.83}, {"member": "Et", "r²SCAN+rVV10": 1.32, "HSE06-D3(BJ)": 1.36, "rev-vdW-DF2": 1.23, "RPBE": 1.48, "ωB97M-V on a cluster": 1.51}, {"member": "NMe₂ (monomer)", "r²SCAN+rVV10": 0.57, "HSE06-D3(BJ)": 0.53, "rev-vdW-DF2": 0.5, "RPBE": 0.68, "ωB97M-V on a cluster": 0.64}, {"member": "acac", "note": "No saddle was found. Its own record lists a doubt. Its path starts with a bond already parted, so its barrier may be only a later part's.", "r²SCAN+rVV10": 1.85, "HSE06-D3(BJ)": 1.62, "rev-vdW-DF2": 1.57, "RPBE": 2.23, "ωB97M-V on a cluster": 1.81}], "agreement": {"margin": 0.03, "all methods but RPBE and ωB97M-V on a cluster": {"on_each_member's_sign": {"agree": 4, "disagree": 0}, "on_each_pair's_order": {"agree": 5, "disagree": 0, "too_close_to_tell": 1}}, "all methods": {"on_each_member's_sign": {"agree": 4, "disagree": 0}, "on_each_pair's_order": {"agree": 5, "disagree": 1}}, "HSE06-D3(BJ) against r²SCAN+rVV10": {"on_each_member's_sign": {"agree": 4, "disagree": 0}, "on_each_pair's_order": {"agree": 5, "disagree": 0, "too_close_to_tell": 1}, "mean_difference": -0.05, "mean_absolute_difference_as_percent_of_the_mean_size": 6.1, "mean_absolute_difference_in_changes_between_members_as_percent_of_their_mean_size": 20.1}, "rev-vdW-DF2 against r²SCAN+rVV10": {"on_each_member's_sign": {"agree": 4, "disagree": 0}, "on_each_pair's_order": {"agree": 5, "disagree": 0, "too_close_to_tell": 1}, "mean_difference": -0.125, "mean_absolute_difference_as_percent_of_the_mean_size": 8.9, "mean_absolute_difference_in_changes_between_members_as_percent_of_their_mean_size": 15.6}, "RPBE against r²SCAN+rVV10": {"on_each_member's_sign": {"agree": 4, "disagree": 0}, "on_each_pair's_order": {"agree": 5, "disagree": 0, "too_close_to_tell": 1}, "mean_difference": 0.105, "mean_absolute_difference_as_percent_of_the_mean_size": 15.7, "mean_absolute_difference_in_changes_between_members_as_percent_of_their_mean_size": 43.0}, "ωB97M-V on a cluster against r²SCAN+rVV10": {"on_each_member's_sign": {"agree": 4, "disagree": 0}, "on_each_pair's_order": {"agree": 5, "disagree": 0, "too_close_to_tell": 1}, "mean_difference": 0.05, "mean_absolute_difference_as_percent_of_the_mean_size": 5.7, "mean_absolute_difference_in_changes_between_members_as_percent_of_their_mean_size": 17.8}}}, {"quantity": "the saddle's energy from the gas, in eV", "methods_and_checks": ["Plane-wave PAW DFT on slabs in VASP 6.6.1, with no zero-point terms. A learned potential proposed the structures, r²SCAN+rVV10 converged them, and any other method is a single point on those. This sort of step missed our check against measurements. Against 4 measured apparent activation energies, of silanes with silica's OH and of water with Al–CH₃, with zero-point terms added, r²SCAN+rVV10 was off by 0.27 eV on average (31% of their mean size), and too low in 2. On the same structures the error was 0.26 eV (30%) in HSE06-D3(BJ), 0.28 eV (33%) in rev-vdW-DF2, 0.48 eV (56%) in RPBE. Of 5 differences over 0.3 eV between those cases, r²SCAN+rVV10 had the right sign in 3, and was off by 0.45 eV (55%) on average. One reference was measured in supercritical CO₂, and one is our slope through two measured rates. No barrier of a metal precursor, or on a nitride, was checked. As a rough test of energies, one molecule's ligand exchanges in r²SCAN+rVV10 released this share of a whole cycle's measured heat, which includes the film's condensation: 72% for Al₂O₃. These checks, and any counts of repeated searches, are from calculations in our DFT code, another code. On our DFT code's structures for 81 cases, VASP's barriers and energies differed from that code's by a mean 0.016 eV in r²SCAN+rVV10 (1.4% of their mean size), by 0.009 eV or less in HSE06-D3(BJ) and RPBE (under 1%), and by 0.031 eV in rev-vdW-DF2 (3%). In the 38 quickest of 64 cases that were repeated whole, r²SCAN+rVV10's values differed by a median 0.013 eV (1%). But three of those searches ended with another path or site, and had values up to fourfold, or 1.5 eV, apart. RPBE has no dispersion term, so can put a state that dispersion binds, as it does a large adsorbed molecule, far too high. The methods' agreement is therefore also counted without it. A value “on a cluster” is a hybrid's on the slab, corrected to the named method on a cluster that is cut from it, and so isn't independent of that hybrid's."], "members": [{"member": "Cl (monomer)", "r²SCAN+rVV10": -1.23, "HSE06-D3(BJ)": -1.37, "rev-vdW-DF2": -1.02, "RPBE": 0.31, "ωB97M-V on a cluster": -1.18}, {"member": "Et", "r²SCAN+rVV10": 0.07, "HSE06-D3(BJ)": 0.04, "rev-vdW-DF2": 0.18, "RPBE": 1.48, "ωB97M-V on a cluster": 0.2}, {"member": "NMe₂ (monomer)", "r²SCAN+rVV10": -0.97, "HSE06-D3(BJ)": -1.02, "rev-vdW-DF2": -0.78, "RPBE": 0.68, "ωB97M-V on a cluster": -0.89}, {"member": "acac", "note": "The path rises with no saddle."}], "agreement": {"margin": 0.03, "all methods but RPBE and ωB97M-V on a cluster": {"on_each_member's_sign": {"agree": 3, "disagree": 0}, "on_each_pair's_order": {"agree": 3, "disagree": 0}}, "all methods": {"on_each_member's_sign": {"agree": 1, "disagree": 2}, "on_each_pair's_order": {"agree": 3, "disagree": 0}}, "HSE06-D3(BJ) against r²SCAN+rVV10": {"on_each_member's_sign": {"agree": 3, "disagree": 0}, "on_each_pair's_order": {"agree": 3, "disagree": 0}, "mean_difference": -0.0733, "mean_absolute_difference_as_percent_of_the_mean_size": 9.7, "mean_absolute_difference_in_changes_between_members_as_percent_of_their_mean_size": 8.5}, "rev-vdW-DF2 against r²SCAN+rVV10": {"on_each_member's_sign": {"agree": 3, "disagree": 0}, "on_each_pair's_order": {"agree": 3, "disagree": 0}, "mean_difference": 0.17, "mean_absolute_difference_as_percent_of_the_mean_size": 22.5, "mean_absolute_difference_in_changes_between_members_as_percent_of_their_mean_size": 7.7}, "RPBE against r²SCAN+rVV10": {"on_each_member's_sign": {"agree": 1, "disagree": 2}, "on_each_pair's_order": {"agree": 3, "disagree": 0}, "mean_difference": 1.53, "mean_absolute_difference_as_percent_of_the_mean_size": 202.6, "mean_absolute_difference_in_changes_between_members_as_percent_of_their_mean_size": 18.5}, "ωB97M-V on a cluster against r²SCAN+rVV10": {"on_each_member's_sign": {"agree": 3, "disagree": 0}, "on_each_pair's_order": {"agree": 3, "disagree": 0}, "mean_difference": 0.0867, "mean_absolute_difference_as_percent_of_the_mean_size": 11.5, "mean_absolute_difference_in_changes_between_members_as_percent_of_their_mean_size": 6.2}}}, {"quantity": "the adsorption energy, in eV", "methods_and_checks": ["Plane-wave PAW DFT on slabs in VASP 6.6.1, with no zero-point terms. A learned potential proposed the structures, r²SCAN+rVV10 converged them, and any other method is a single point on those. This sort of step missed our check against measurements. Against 4 measured apparent activation energies, of silanes with silica's OH and of water with Al–CH₃, with zero-point terms added, r²SCAN+rVV10 was off by 0.27 eV on average (31% of their mean size), and too low in 2. On the same structures the error was 0.26 eV (30%) in HSE06-D3(BJ), 0.28 eV (33%) in rev-vdW-DF2, 0.48 eV (56%) in RPBE. Of 5 differences over 0.3 eV between those cases, r²SCAN+rVV10 had the right sign in 3, and was off by 0.45 eV (55%) on average. One reference was measured in supercritical CO₂, and one is our slope through two measured rates. No barrier of a metal precursor, or on a nitride, was checked. As a rough test of energies, one molecule's ligand exchanges in r²SCAN+rVV10 released this share of a whole cycle's measured heat, which includes the film's condensation: 72% for Al₂O₃. These checks, and any counts of repeated searches, are from calculations in our DFT code, another code. On our DFT code's structures for 81 cases, VASP's barriers and energies differed from that code's by a mean 0.016 eV in r²SCAN+rVV10 (1.4% of their mean size), by 0.009 eV or less in HSE06-D3(BJ) and RPBE (under 1%), and by 0.031 eV in rev-vdW-DF2 (3%). In the 38 quickest of 64 cases that were repeated whole, r²SCAN+rVV10's values differed by a median 0.013 eV (1%). But three of those searches ended with another path or site, and had values up to fourfold, or 1.5 eV, apart. RPBE has no dispersion term, so can put a state that dispersion binds, as it does a large adsorbed molecule, far too high. The methods' agreement is therefore also counted without it. A value “on a cluster” is a hybrid's on the slab, corrected to the named method on a cluster that is cut from it, and so isn't independent of that hybrid's."], "members": [{"member": "Cl (monomer)", "r²SCAN+rVV10": -2.03, "HSE06-D3(BJ)": -2.18, "rev-vdW-DF2": -1.83, "RPBE": -0.98, "ωB97M-V on a cluster": -2.12}, {"member": "Et", "r²SCAN+rVV10": -1.26, "HSE06-D3(BJ)": -1.32, "rev-vdW-DF2": -1.06, "RPBE": 0.21, "ωB97M-V on a cluster": -1.32}, {"member": "NMe₂ (monomer)", "r²SCAN+rVV10": -1.47, "HSE06-D3(BJ)": -1.53, "rev-vdW-DF2": -1.23, "RPBE": 0.18, "ωB97M-V on a cluster": -1.54}, {"member": "acac", "note": "Its own record lists a doubt. Its path starts with a bond already parted, so its barrier may be only a later part's.", "r²SCAN+rVV10": -1.37, "HSE06-D3(BJ)": -1.38, "rev-vdW-DF2": -1.15, "RPBE": 1.06, "ωB97M-V on a cluster": -1.46}], "agreement": {"margin": 0.03, "all methods but RPBE and ωB97M-V on a cluster": {"on_each_member's_sign": {"agree": 4, "disagree": 0}, "on_each_pair's_order": {"agree": 6, "disagree": 0}}, "all methods": {"on_each_member's_sign": {"agree": 1, "disagree": 3}, "on_each_pair's_order": {"agree": 4, "disagree": 1, "too_close_to_tell": 1}}, "HSE06-D3(BJ) against r²SCAN+rVV10": {"on_each_member's_sign": {"agree": 4, "disagree": 0}, "on_each_pair's_order": {"agree": 6, "disagree": 0}, "mean_difference": -0.07, "mean_absolute_difference_as_percent_of_the_mean_size": 4.6, "mean_absolute_difference_in_changes_between_members_as_percent_of_their_mean_size": 17.4}, "rev-vdW-DF2 against r²SCAN+rVV10": {"on_each_member's_sign": {"agree": 4, "disagree": 0}, "on_each_pair's_order": {"agree": 6, "disagree": 0}, "mean_difference": 0.215, "mean_absolute_difference_as_percent_of_the_mean_size": 14.0, "mean_absolute_difference_in_changes_between_members_as_percent_of_their_mean_size": 5.8}, "RPBE against r²SCAN+rVV10": {"on_each_member's_sign": {"agree": 1, "disagree": 3}, "on_each_pair's_order": {"agree": 4, "disagree": 1, "too_close_to_tell": 1}, "mean_difference": 1.65, "mean_absolute_difference_as_percent_of_the_mean_size": 107.7, "mean_absolute_difference_in_changes_between_members_as_percent_of_their_mean_size": 179.3}, "ωB97M-V on a cluster against r²SCAN+rVV10": {"on_each_member's_sign": {"agree": 4, "disagree": 0}, "on_each_pair's_order": {"agree": 6, "disagree": 0}, "mean_difference": -0.0775, "mean_absolute_difference_as_percent_of_the_mean_size": 5.1, "mean_absolute_difference_in_changes_between_members_as_percent_of_their_mean_size": 4.6}}}, {"quantity": "the reaction energy, in eV", "methods_and_checks": ["Plane-wave PAW DFT on slabs in VASP 6.6.1, with no zero-point terms. A learned potential proposed the structures, r²SCAN+rVV10 converged them, and any other method is a single point on those. This sort of step missed our check against measurements. Against 4 measured apparent activation energies, of silanes with silica's OH and of water with Al–CH₃, with zero-point terms added, r²SCAN+rVV10 was off by 0.27 eV on average (31% of their mean size), and too low in 2. On the same structures the error was 0.26 eV (30%) in HSE06-D3(BJ), 0.28 eV (33%) in rev-vdW-DF2, 0.48 eV (56%) in RPBE. Of 5 differences over 0.3 eV between those cases, r²SCAN+rVV10 had the right sign in 3, and was off by 0.45 eV (55%) on average. One reference was measured in supercritical CO₂, and one is our slope through two measured rates. No barrier of a metal precursor, or on a nitride, was checked. As a rough test of energies, one molecule's ligand exchanges in r²SCAN+rVV10 released this share of a whole cycle's measured heat, which includes the film's condensation: 72% for Al₂O₃. These checks, and any counts of repeated searches, are from calculations in our DFT code, another code. On our DFT code's structures for 81 cases, VASP's barriers and energies differed from that code's by a mean 0.016 eV in r²SCAN+rVV10 (1.4% of their mean size), by 0.009 eV or less in HSE06-D3(BJ) and RPBE (under 1%), and by 0.031 eV in rev-vdW-DF2 (3%). In the 38 quickest of 64 cases that were repeated whole, r²SCAN+rVV10's values differed by a median 0.013 eV (1%). But three of those searches ended with another path or site, and had values up to fourfold, or 1.5 eV, apart. RPBE has no dispersion term, so can put a state that dispersion binds, as it does a large adsorbed molecule, far too high. The methods' agreement is therefore also counted without it. A value “on a cluster” is a hybrid's on the slab, corrected to the named method on a cluster that is cut from it, and so isn't independent of that hybrid's."], "members": [{"member": "Cl (monomer)", "r²SCAN+rVV10": -0.67, "HSE06-D3(BJ)": -0.79, "rev-vdW-DF2": -0.47, "RPBE": 0.47}, {"member": "Et", "note": "In RPBE another of its products lies lower.", "r²SCAN+rVV10": -1.47, "HSE06-D3(BJ)": -1.49, "rev-vdW-DF2": -1.2, "RPBE": 0.0}, {"member": "NMe₂ (monomer)", "note": "In RPBE another of its products lies lower.", "r²SCAN+rVV10": -1.54, "HSE06-D3(BJ)": -1.62, "rev-vdW-DF2": -1.23, "RPBE": 0.12}, {"member": "acac", "note": "Its own record lists a doubt. Its path starts with a bond already parted, so its barrier may be only a later part's.", "r²SCAN+rVV10": 0.19, "HSE06-D3(BJ)": -0.08, "rev-vdW-DF2": 0.13, "RPBE": 1.11}], "agreement": {"margin": 0.03, "all methods but RPBE": {"on_each_member's_sign": {"agree": 3, "disagree": 1}, "on_each_pair's_order": {"agree": 5, "disagree": 0, "too_close_to_tell": 1}}, "all methods": {"on_each_member's_sign": {"agree": 0, "disagree": 3, "too_close_to_tell": 1}, "on_each_pair's_order": {"agree": 5, "disagree": 1}}, "HSE06-D3(BJ) against r²SCAN+rVV10": {"on_each_member's_sign": {"agree": 3, "disagree": 1}, "on_each_pair's_order": {"agree": 6, "disagree": 0}, "mean_difference": -0.123, "mean_absolute_difference_as_percent_of_the_mean_size": 12.7, "mean_absolute_difference_in_changes_between_members_as_percent_of_their_mean_size": 13.2}, "rev-vdW-DF2 against r²SCAN+rVV10": {"on_each_member's_sign": {"agree": 4, "disagree": 0}, "on_each_pair's_order": {"agree": 5, "disagree": 0, "too_close_to_tell": 1}, "mean_difference": 0.18, "mean_absolute_difference_as_percent_of_the_mean_size": 21.7, "mean_absolute_difference_in_changes_between_members_as_percent_of_their_mean_size": 19.7}, "RPBE against r²SCAN+rVV10": {"on_each_member's_sign": {"agree": 1, "disagree": 2, "too_close_to_tell": 1}, "on_each_pair's_order": {"agree": 5, "disagree": 1}, "mean_difference": 1.3, "mean_absolute_difference_as_percent_of_the_mean_size": 134.1, "mean_absolute_difference_in_changes_between_members_as_percent_of_their_mean_size": 42.6}}}]}